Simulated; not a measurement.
{"formula": "Ca4YbO(BO3)3", "space_group": "Cm", "property": "relaxed structure and formation energy", "method": {"name": "r²SCAN", "program": "dft", "known_error": "On oxides and halides in our tests, it missed measured formation enthalpies by 0.07 eV per atom and volumes by 1% on average."}, "notes": ["A learned potential took the relaxation's first steps, and DFT finished it. No distortion of lower symmetry was looked for, except any that an order of spins or orbitals brings, so the crystal may be unstable against one.", "The values with spin–orbit coupling rest on a further run, with no atom moved and the spins started along c. All the others leave it out.", "The hull is built from a list of measured and predicted phases of these elements, in the same method. Most of those were relaxed by a learned potential and then loosely by DFT, which in a few left the potential's cell as it was.", "A label such as Ca1 counts that element's sites, in the structure's order.", "The formation energy is relative to fcc Ca, fcc Yb, α-rhombohedral B and O₂ molecules.", "Our list of phases has no other structure of this formula, so none was compared.", "r²SCAN binds trivalent Yb too weakly, by about 0.6 eV for each Yb atom beyond its usual error, and divalent YbCl₂ by 0.4, in our tests against measurement. It also puts Yb's filled 4f levels too high, which narrows the gap of a compound of divalent Yb or closes it.", "Beside the open 4f shell of trivalent Ce, Eu or Yb, the gap in r²SCAN usually opens at the 4f levels, and was 4 to 8 times too narrow in our tests on five oxides.", "With spin–orbit coupling a gap in r²SCAN is usually too narrow, so it needn't be nearer the real one than the gap without.", "r²SCAN can choose the wrong magnetic order, or give one to a crystal that really has none."], "caution": "Some of these results are doubtful; see the notes after them.", "structure": {"cell": {"a": 8.028, "b": 15.98, "c": 3.497, "beta": 101.17}, "sites": [["Ca", "4b", 0, 0.1117, 0], ["Ca", "4b", 0.1192, 0.3165, 0.3235], ["Yb", "2a", 0.3632, 0, 0.6778], ["B", "2a", 0.7288, 0, 0.3711], ["B", "4b", 0.3081, 0.1932, 0.7534], ["O", "2a", 0.1935, 0, 0.0979], ["O", "2a", 0.5534, 0, 0.275], ["O", "4b", 0.148, 0.1732, 0.5573], ["O", "4b", 0.3156, 0.4254, 0.4189], ["O", "4b", 0.332, 0.2677, 0.9527], ["O", "4b", 0.4432, 0.1396, 0.7468]], "relaxed_in": "r²SCAN", "before_relaxation": {"source": "a calculated one from the Open Quantum Materials Database", "space_group": "Cm", "cell": {"a": 8.061, "b": 15.959, "c": 3.498, "beta": 100.9}, "sites": [["Ca", "4b", 0, 0.1114, 0], ["Ca", "4b", 0.1176, 0.32, 0.3297], ["Yb", "2a", 0.3609, 0, 0.6808], ["B", "2a", 0.7298, 0, 0.3732], ["B", "4b", 0.3056, 0.1949, 0.7513], ["O", "2a", 0.1749, 0, 0.094], ["O", "2a", 0.5576, 0, 0.2754], ["O", "4b", 0.147, 0.1732, 0.5528], ["O", "4b", 0.3167, 0.4252, 0.4223], ["O", "4b", 0.321, 0.2706, 0.9474], ["O", "4b", 0.4433, 0.144, 0.7502]]}}, "values": {"formation_energy_eV_per_atom": -3.172, "energy_above_hull_meV_per_atom": 9, "cohesive_energy_eV_per_atom": 6.36, "band_gap_eV": 0.88, "gap_is_direct": false, "least_direct_gap_eV": 0.93, "density_g_per_cm3": 3.97, "volume_Å3_per_atom": 12.23, "magnetic_order": "ferromagnetic", "kind_of_order_is_decided_in_this_method": false, "net_moment_μB_per_formula_unit": 1.0, "formation_energy_with_spin_orbit_eV_per_atom": -3.178, "band_gap_with_spin_orbit_eV": 0.77, "dimensions_of_bonding": 3, "is_polar": true, "nearest_neighbours_Å": {"B–O": 1.37, "Yb–O": 2.19, "Ca–O": 2.3}, "neighbours": {"Ca1": "6 O (1 at 2.30, 2 at 2.34 and 3 at 2.35 Å) [CaO₆ octahedron, angles 80 to 103°]", "Ca2": "7 O at 2.33 to 2.77 Å [1 more O at 2.98 Å]", "Yb": "6 O at 2.19 to 2.34 Å [YbO₆ octahedron, angles 78 to 105°]", "B1 and B2": "3 O at 1.37 to 1.39 Å", "O1": "2 Yb at 2.19 and 2.21 Å and 2 Ca at 2.35 Å", "O2": "1 B at 1.38 Å and 2 Yb at 2.27 and 2.34 Å", "O3 and O4": "1 B at 1.37 Å and 3 Ca at 2.30 to 2.43 Å", "O5": "1 B at 1.37 Å and 4 Ca at 2.34 to 2.77 Å", "O6": "1 B at 1.39 Å, 1 Yb at 2.32 Å and 2 Ca at 2.34 Å"}, "shortest_distances_of_other_pairs_Å": {"Ca–B": 2.75, "Ca–Ca": 3.5, "Yb–Yb": 3.5, "Ca–Yb": 3.77}, "lowest_mixture_of_other_formulas": [{"formula": "Ca3(BO3)2", "space_group": "R-3c", "share_of_atoms": 0.611, "formation_energy_eV_per_atom": -3.146, "structure_is_from": "the Materials Project"}, {"formula": "CaYbO(BO3)", "space_group": "Pnma", "share_of_atoms": 0.389, "formation_energy_eV_per_atom": -3.235, "structure_is_by_analogy": true}], "energy_above_that_mixture_meV_per_atom": 9}, "notes_on_the_results": {"notes": ["Through its 6 O, Ca1 shares edges with 5 Ca, and corners with 2 Ca (Ca–O–Ca 99 to 126°), 2 Yb and 5 B. Through its 7 O, Ca2 shares edges with 5 Ca and 2 B, and corners with 5 Ca, 2 Yb and 3 B. Through its 6 O, Yb shares edges with 2 Yb, and corners with 8 Ca and 4 B. Through its 3 O, B1 shares corners with 6 Ca and 2 Yb. Through its 3 O, B2 shares edges with 2 Ca, and corners with 5 Ca and 1 Yb.", "The relaxed crystal is itself among the listed phases, one built by analogy with a form of Ca₄ErB₃O₁₀.", "The magnetic order is undecided, since the lowest states are too close to rank with confidence.", "The band gap is indirect, from the zone-boundary point k = (0, 1, 0) to the zone-boundary point k = (0, 1, 0.5). Both edges of the gap belong to the minority spin. The least direct gap within one spin lies at the zone-boundary point k = (0.5, 0.5, 0). Here k is in the reciprocal axes of the conventional cell."]}, "run_times": {"relaxation_and_ground_state": ["The learned potential PET-MAD, first guess at the structure, which DFT may not use (18 atoms): 14 s on 4 vCPUs (AMD EPYC).", "r²SCAN single point, 4 runs (18 atoms): from 25 s (63 k-points, light settings) to 2.9 min (64 k-points, spin-polarised, light settings) on 4 vCPUs (AMD EPYC), summing to 8.0 min.", "r²SCAN single point, 11 runs (spin-polarised): from 38 s (18 atoms, 80 k-points, light settings) to 7.5 min (36 atoms, 96 k-points) on 16 vCPUs (AMD EPYC), summing to 21 min.", "r²SCAN relaxation (18 atoms, 81 k-points, spin-polarised, 9 steps): 3.4 min on 16 vCPUs (AMD EPYC).", "r²SCAN single point with band energies, 3 runs (18 atoms, spin-polarised): from 62 s (63 k-points, bands at 17 k-points) to 2.4 min (192 k-points, bands at 181 k-points) on 16 vCPUs (AMD EPYC), summing to 5.7 min.", "r²SCAN+SOC single point with band energies, 2 runs (18 atoms, 63 k-points): 4.3 min (bands at 17 k-points) and 11 min (with a search for the band edges over many further k-points) on 16 vCPUs (AMD EPYC).", "Together these used 13 vCPU-hours."]}}